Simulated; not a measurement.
{"formula": "Cs3Mn4P12O36", "space_group": "Cm", "property": "refractive index and optical absorption", "method": {"name": "r²SCAN+U by independent particles, moved to HSE06's gap, without excitons, local fields, phonons or spin–orbit coupling", "program": "dft", "known_error": "We have no test on magnets, and in our tests on 54 other crystals with direct gaps over 1.2 eV, it missed the refractive index measured below the gap by 3% on average."}, "notes": ["HSE06 can hold up moments and open a false gap in a compound that is really a metal, as many with one d electron or a mixed valence are.", "The onsets share the error of HSE06's gap. In our tests on 44 magnetic insulators of 3d metals, HSE06 missed the measured gap, mostly an edge of absorption, by 0.7 eV on average, and was usually too wide.", "Coordinates of k are in the reciprocal axes of the conventional cell.", "The remaining notes are on the crystal's structure and ground state.", "In our tests on oxides of divalent Mn or Ni, the gap in r²SCAN with a U was mostly too narrow, by up to 1.8 eV.", "r²SCAN+U can choose the wrong magnetic order, or give one to a crystal that really has none.", "With a U, an order of the d orbitals can distort a crystal far more than it really does."], "caution": "Some of these results are doubtful; see the notes after them.", "structure": {"cell": {"a": 16.317, "b": 10.042, "c": 12.505, "beta": 127.51}, "sites": [["Cs", "2a", 0, 0, 0], ["Cs", "4b", 0.004, 0.2151, 0.4985], ["Mn", "2a", 0.212, 0, 0.9118], ["Mn", "2a", 0.2487, 0, 0.4261], ["Mn", "2a", 0.7496, 0, 0.5739], ["Mn", "2a", 0.7986, 0, 0.0918], ["P", "2a", 0.245, 0, 0.6843], ["P", "2a", 0.3335, 0, 0.2203], ["P", "2a", 0.668, 0, 0.7673], ["P", "2a", 0.7715, 0, 0.3344], ["P", "4b", 0.1036, 0.2923, 0.8709], ["P", "4b", 0.13, 0.2937, 0.3002], ["P", "4b", 0.3769, 0.2098, 0.7021], ["P", "4b", 0.4064, 0.2019, 0.1261], ["O", "2a", 0.1784, 0, 0.5343], ["O", "2a", 0.1841, 0, 0.7394], ["O", "2a", 0.2313, 0, 0.0794], ["O", "2a", 0.3303, 0, 0.3358], ["O", "2a", 0.6521, 0, 0.6369], ["O", "2a", 0.7732, 0, 0.8977], ["O", "2a", 0.8288, 0, 0.483], ["O", "2a", 0.8362, 0, 0.2872], ["O", "4b", 0.0167, 0.3417, 0.1698], ["O", "4b", 0.1019, 0.1476, 0.8398], ["O", "4b", 0.103, 0.3745, 0.7596], ["O", "4b", 0.1437, 0.1496, 0.2873], ["O", "4b", 0.1473, 0.3442, 0.4246], ["O", "4b", 0.1825, 0.3443, 0.008], ["O", "4b", 0.1964, 0.3746, 0.2668], ["O", "4b", 0.318, 0.1252, 0.7465], ["O", "4b", 0.3265, 0.1442, 0.9903], ["O", "4b", 0.3544, 0.1543, 0.5761], ["O", "4b", 0.3583, 0.3521, 0.7125], ["O", "4b", 0.4, 0.1247, 0.2353], ["O", "4b", 0.41, 0.3461, 0.1535], ["O", "4b", 0.4926, 0.1712, 0.8299]], "relaxed_in": "r²SCAN+U (U = 1.7 eV on Mn)", "starting_structure": "a measured one from the Crystallography Open Database"}, "values": {"refractive_index_at_long_wavelengths": 1.62, "electronic_permittivity": 2.61, "refractive_index_at_589_nm": 1.78, "refractive_index_at_589_nm_by_polarisation": {"perpendicular to the bc plane": 1.59, "along b": 1.6, "along c": 2.1}, "birefringence_at_long_wavelengths": 0.108, "birefringence_at_589_nm": 0.509, "abbe_number": null, "onset_of_direct_absorption_at_1_per_μm_eV": 1.53, "onset_above_band_gap_eV": 0.01, "onset_of_direct_absorption_at_10_per_μm_eV": 2.25, "direct_absorption_at_589_nm_per_μm": 0, "efficiency_of_an_ideal_solar_cell_0.5_μm_thick_by_direct_absorption_percent": 4.9}, "ground_state": {"method": "r²SCAN+U", "program": "dft", "energy_above_hull_meV_per_atom": 0, "magnetic_order": "ferrimagnetic", "kind_of_order_is_decided_in_this_method": false}, "notes_on_the_results": {"notes": ["Every transition is moved up by 1.26 eV, which makes the least direct gap 1.53 eV, as in HSE06. That is also its band gap, to within 0.02 eV.", "The transition across r²SCAN+U's least direct gap, at the zone-boundary point k = (1, 0, 0), is forbidden or nearly so: its Kane energy 2|p|²/m is under 0.01 eV. No transition at that point up to 3.0 eV higher has a mean Kane energy of 1 eV.", "Some polarisation reaches 1 per μm at 1.53 eV, but from 1.57 to 2.21 eV none does, and only at 3.65 eV do they all. The first polarisation lies along b and the last at 61° from c, 90° apart. In between, the strongest absorption falls back to 0.00 per μm, at 1.76 eV.", "Up to 9 eV, the mean ε₂, smoothed by 0.1 eV, has peaks of 1.3 at 2.3 eV, 0.21 at 4.7 eV and 0.43 at 7.5 eV.", "The mean index doesn't rise from 656 nm to 486, where it is 1.68 and 1.49, so it has no Abbe number.", "Sunlight (AM1.5G) offers 28.3 mA/cm² above the band gap of 1.52 eV, of which a film 500 nm thick on a mirror, with no reflection at its front, absorbs 4.6. With only the radiative loss of a perfect absorber with that gap, a film's efficiency would be 4.9%. That is as uncertain as the absorption near the edge.", "The shift exceeds the gap that it corrects, so the strength of the absorption near the edge is uncertain. Where that absorption is strong, the index is uncertain too, even at long wavelengths. In a magnet one shift for all transitions is crude, and those within an ion's own shell, which colour many such crystals, are missing.", "A weaker band lies below the main absorption, and the onset at 1 per μm may be either's.", "The remaining notes are on the crystal's structure and ground state.", "The crystal's relaxation began in space group C2/m with 55 atoms in the primitive cell, and didn't keep that symmetry.", "The magnetic order is undecided, since the runs disagree on how the lowest states rank.", "Against the structure on which the magnetic orders were first compared, the lowest one's relaxation shifts atoms by up to 0.18 Å."]}, "run_times": {"this_property": ["HSE06 single point with band energies (55 atoms, 12 k-points, bands at 3 k-points, spin-polarised): 2.0 min on 32 vCPUs (AMD EPYC).", "r²SCAN+U single point with independent-particle optics (55 atoms, 48 k-points, 376 bands, k·p interpolation between the k-points, spin-polarised): 4.1 min on 16 vCPUs (AMD EPYC).", "r²SCAN+U single point with independent-particle optics (55 atoms, 48 k-points, 1 k-point for the optics, 83 empty bands, spin-polarised): 4.4 min on 16 vCPUs (AMD EPYC).", "Together these used 3.4 vCPU-hours."]}}